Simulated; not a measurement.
{"formula": "Er2O2S", "space_group": "P-3m1", "property": "Seebeck coefficient against doping and temperature", "of": {"carriers": "holes"}, "method": {"name": "Boltzmann equation at a constant relaxation time, on HSE06's bands without spin–orbit coupling, as our own script fitted them to its levels and r²SCAN's", "program": "Our DFT code and BoltzTraP2 26.3.1", "known_error": "In our only tests with gaps over 1 eV in r²SCAN, on three oxides and TiCoSb, whose gaps reach 2.2 eV, it fell short of all 14 measured coefficients, typically by a third. Those tests were with spin–orbit coupling."}, "notes": ["BoltzTraP2 interpolated the bands from 184 k-points that symmetry leaves distinct, and misses further points near the edges by about 1 meV.", "Each mass is that of one parabolic band with as many holes and the same conductivity or Seebeck coefficient.", "The values without an axis are for grains of all orientations side by side.", "While one sign of carrier conducts, the coefficient depends on how the relaxation time changes with energy, and not on its length. The second set of values has scattering in proportion to the density of states, which in doped crystals missed measurements by more, nearly always falling short, and sometimes had the wrong sign.", "The highest power factor is sought among the dopings of 10¹⁷ to 10²¹ per cm³ that give the coefficient the carriers' own sign, and leave the Fermi level within 0.5 eV of the gap.", "Doping only moves the Fermi level in the static crystal's bands, which is crude at 10²¹ per cm³. Phonon drag and polarons are left out, and whether the crystal can be so doped or so heated isn't calculated.", "The remaining notes are on the crystal's structure and ground state.", "Er is calculated as trivalent, with its 4f electrons held in the core, so their moment and levels are left out. Its PAW file is pslibrary's, regenerated with an added f projector that was set by agreement with VASP.", "The gap in r²SCAN is usually too narrow, but the 4f levels that are left out, above all Pr's and Tb's, can really lie inside a wide gap, and make the real one narrower still."], "caution": "Some of these results are doubtful; see the notes after them.", "values": {"net_doping_per_cm3": [1e+18, 1e+19, 1e+20, 1e+21], "seebeck_coefficient_microvolt_per_K": {"300 K": [616, 418, 224, 57], "600 K": [687, 488, 291, 104], "900 K": [725, 527, 329, 137]}, "seebeck_coefficient_with_scattering_by_density_of_states_microvolt_per_K": {"300 K": [578, 380, 191, 47], "600 K": [659, 461, 265, 88], "900 K": [701, 503, 306, 118]}, "seebeck_coefficient_by_axis_microvolt_per_K": {"a": {"300 K": [618, 420, 226, 58], "600 K": [688, 490, 292, 105], "900 K": [726, 528, 330, 137]}, "c": {"300 K": [590, 392, 197, 44], "600 K": [661, 463, 266, 95], "900 K": [712, 514, 317, 140]}}, "conductivity_over_relaxation_time_1e18_per_ohm_m_s": {"300 K": [0.03, 0.3, 3.0, 27], "600 K": [0.028, 0.28, 2.8, 26], "900 K": [0.027, 0.27, 2.6, 24]}, "conductivity_over_relaxation_time_by_axis_1e18_per_ohm_m_s": {"a": {"300 K": [0.043, 0.43, 4.3, 40], "600 K": [0.041, 0.41, 4.1, 37], "900 K": [0.038, 0.38, 3.8, 35]}, "c": {"300 K": [0.0048, 0.048, 0.45, 2.8], "600 K": [0.0037, 0.036, 0.35, 2.6], "900 K": [0.0031, 0.031, 0.3, 2.5]}}, "fermi_level_below_the_valence_band_top_eV": {"300 K": [-0.12, -0.06, 0.01, 0.14], "600 K": [-0.3, -0.18, -0.05, 0.13], "900 K": [-0.49, -0.31, -0.12, 0.11]}, "conductivity_mass_in_electron_masses": {"300 K": [0.94, 0.94, 0.94, 1.0], "600 K": [0.99, 0.99, 1.0, 1.1], "900 K": [1.1, 1.1, 1.1, 1.2]}, "seebeck_mass_in_electron_masses": {"300 K": [2.6, 2.6, 2.5, 1.9], "600 K": [2.2, 2.2, 2.2, 1.9], "900 K": [2.0, 2.0, 2.0, 1.8]}, "highest_power_factor_over_relaxation_time_1e10_W_per_m_K2_s": {"300 K": 17, "600 K": 34, "900 K": 48}, "doping_at_that_power_factor_per_cm3": {"300 K": 2e+20, "600 K": 4e+20, "900 K": 6e+20}, "seebeck_coefficient_at_that_power_factor_microvolt_per_K": {"300 K": 157, "600 K": 169, "900 K": 174}, "gap_of_these_bands_eV": 4.16}, "structure": {"cell": {"a": 3.739, "c": 6.522}, "sites": [["Er", "2d", "1/3", "2/3", 0.2836], ["O", "2d", "1/3", "2/3", 0.6289], ["S", "1a", 0, 0, 0]], "relaxed_in": "r²SCAN", "starting_structure": "a calculated one from the Materials Project"}, "ground_state": {"method": "r²SCAN", "program": "our DFT code", "energy_above_hull_meV_per_atom": 0, "magnetic_order_without_4f_moments": "none"}, "notes_on_the_results": {"notes": ["The bands are r²SCAN's, corrected by a fit to HSE06's own levels at 60 k-points. Near the edges the fit misses a point that is left out of it by about 1 meV, on average.", "The bands have a gap of 4.16 eV, against a gap of 3.45 eV in r²SCAN. The 4f electrons of Er are held in the core. That leaves out their moments, which would scatter the carriers, and their levels, which may lie in the gap and trap them.", "Within 0.3 eV of their top, the valence bands have maxima at A (one valley, shared by 2 bands). Valleys with a barrier of under 15 meV between them count as one.", "These bands leave out spin–orbit coupling, which our DFT code can't give with the PAW files that we made to hold 4f in the core. It would change the coefficient wherever it splits or moves a band's edge, and may well split the holes', which several bands share. In VASP's r²SCAN, the bands have a gap of 3.37 eV with it, and a gap of 3.45 eV without."]}, "run_times": {"this_property": ["Our DFT code, r²SCAN single point with band energies, 5 runs (5 atoms, 144 k-points): from 6 s (bands at 12 k-points) to 9 s (bands at 69 k-points) on 4 vCPUs (AMD EPYC), summing to 38 s.", "Gaussian-process model of a hybrid's correction to the bands, 3 runs: 1 to 2 s each on 4 vCPUs (AMD EPYC), summing to 4 s.", "Our DFT code, HSE06 single point with band energies, 2 runs (5 atoms, 75 k-points, light settings): 71 s (bands at 28 k-points) and 95 s (bands at 20 k-points) on 16 vCPUs (AMD EPYC).", "BoltzTraP2, band interpolation and Boltzmann transport (5 atoms, 4 bands, 184 irreducible k-points): 8 s on 4 vCPUs (AMD EPYC).", "BoltzTraP2, band interpolation and search for valleys (5 atoms, 4 bands, 184 irreducible k-points): 4 s on 4 vCPUs (AMD EPYC).", "Together these used 48 vCPU-minutes."]}}